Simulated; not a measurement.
{"formula": "VBSe3", "space_group": "R-3", "property": "lattice thermal conductivity", "of": {"temperature_K": 600}, "method": {"name": "the phonons' Boltzmann equation with three-phonon, four-phonon and isotope scattering but none by electrons or spins, and wave-like tunnelling between branches, on forces from r²SCAN+rVV10", "program": "The DFT code, phono3py 4.13 and FourPhonon 1.3, with our own scripts for the force constants", "known_error": "In our test on six metals, against the lattice's part in published calculations that have the electrons' scattering, three came within 15% and three were about 2 to 4 times too high, and four carbides and nitrides that we checked for their high values were 4 to 9 times too high."}, "notes": ["The crystal is taken as perfectly ordered, and any mixing of its elements on one kind of site, as in a solid solution, would usually lower the conductivity, and greatly if their masses differ widely.", "The conductivity is a mean over directions, for the perfect lattice as it is at 0 K, whether or not that survives to this temperature.", "The force constants were fitted to the forces in 142 randomly displaced supercells, without the long-range forces of Born charges, which need a gap.", "Across weak bonds the value is the least sure: in three layered crystals, other random supercells moved it by 11 to 24%, and the ratio of the best direction to the worst by up to 37%.", "The forces are those of the ferromagnetic state that was calculated, at 0 K. Heat that the spins carry is left out, and so is their scattering of phonons. That scattering would lower the lattice's part, above all where the spins are disordered.", "The strongest bonds set the cubic forces' share, which says little of a loosely held atom.", "The carriers' medians are weighted by the heat that each mode carries, and that of the free path needn't be the product of the other two. These medians follow whichever modes still carry the heat, so more scattering can raise them.", "The carriers' speed along a direction is only its part that way, and the figures that name no direction are of the mean.", "Branches are counted from the lowest at each wavevector.", "The phonons' mesh has 1,089 wavevectors, and a listed mode's share of the heat is that of all its equivalent wavevectors together. The modes nearest Γ also stand for the longer waves that the mesh misses, so their shares, and those of the lowest frequencies, depend on the mesh.", "Tunnelling between branches is in the conductivity, and is left out of the shares of the heat and of the medians.", "The heat capacity and the diffusivity too are the vibrations' alone.", "The supercells' electrons are smeared by 0.2 eV, which weakens any anomaly that comes from the Fermi surface.", "Wavevectors q are in the reciprocal axes of the conventional cell.", "The remaining notes are on the crystal's structure and ground state.", "Without a U, r²SCAN+rVV10 can turn an insulating sulfide or selenide with moments into a metal, as r²SCAN did GaV₄S₈ in our tests, though most such metals had no gap in HSE06 either.", "r²SCAN+rVV10 can give a metal moments that are too large, or that the real one lacks, and can choose the wrong order."], "caution": "The crystal's structure or ground state is in some doubt; see the notes after the results.", "structure": {"cell": {"a": 6.017, "c": 17.923}, "sites": [["V", "6c", 0, 0, 0.1669], ["B", "6c", 0, 0, 0.4522], ["Se", "18f", 0.0008, 0.323, 0.5834]], "relaxed_in": "r²SCAN+rVV10", "starting_structure": "a calculated one from the Alexandria database"}, "values": {"conductivity_W_per_m_K": 3.2, "conductivity_by_axis_W_per_m_K": {"a": 4.4, "b": 4.4, "c": 0.92}, "isotopically_pure_conductivity_W_per_m_K": 3.3, "conductivity_in_100_nm_grains_W_per_m_K": 2.6, "conductivity_by_axis_within_one_100_nm_grain_W_per_m_K": {"a": 3.5, "b": 3.5, "c": 0.64}, "frequency_below_which_heat_is_carried_in_100_nm_grains_cm-1": {"50%": 61, "90%": 144}, "percent_of_heat_by_the_lowest_three_branches_in_100_nm_grains": 78, "lattice_thermal_diffusivity_mm2_per_s": 1.5, "isochoric_heat_capacity_MJ_per_m3_K": 2.12, "heat_carriers": {"median_free_path_nm": 18, "median_speed_km_per_s": 2.6, "median_lifetime_ps": 5.6, "percent_of_heat_capacity_that_carries_half_the_heat": 1.7}, "heat_carriers_along_the_best_direction": {"median_speed_km_per_s": 2.2, "median_lifetime_ps": 5.1, "percent_of_heat_capacity_that_carries_half_the_heat": 1.2}, "heat_carriers_along_the_worst_direction": {"median_speed_km_per_s": 1.6, "median_lifetime_ps": 15, "percent_of_heat_capacity_that_carries_half_the_heat": 0.19}, "frequency_below_which_heat_is_carried_cm-1": {"50%": 54, "90%": 130}, "percent_of_heat_by_frequency_cm-1": {"0 to 20": 11, "20 to 40": 26, "40 to 60": 19, "60 to 80": 19, "80 to 100": 8, "100 to 120": 5, "120 to 140": 4, "140 to 160": 3, "160 to 180": 4, "over 180": 2}, "percent_of_heat_by_branch": {"1": 26, "2": 26, "3": 31, "4": 3, "5": 1, "6": 1, "7 to 30": 12}, "modes_that_carry_the_most_heat": [{"branch": 3, "at": "q = (1/11, 0, 0)", "equivalent_wavevectors": 6, "frequency_cm-1": 30, "speed_km_per_s": 5.1, "lifetime_ps": 22, "percent_of_heat": 4.0}, {"branch": 2, "at": "q = (1/11, 0, 0)", "equivalent_wavevectors": 6, "frequency_cm-1": 18, "speed_km_per_s": 3.1, "lifetime_ps": 45, "percent_of_heat": 3.1}, {"branch": 3, "at": "q = (0, 1/11, 1/3)", "equivalent_wavevectors": 6, "frequency_cm-1": 33, "speed_km_per_s": 4.6, "lifetime_ps": 16, "percent_of_heat": 2.2}, {"branch": 3, "at": "q = (1/11, 0, 1/3)", "equivalent_wavevectors": 6, "frequency_cm-1": 33, "speed_km_per_s": 4.6, "lifetime_ps": 15, "percent_of_heat": 2.1}, {"branch": 2, "at": "q = (1/11, 0, 1/3)", "equivalent_wavevectors": 6, "frequency_cm-1": 21, "speed_km_per_s": 2.9, "lifetime_ps": 35, "percent_of_heat": 2.0}, {"branch": 2, "at": "q = (0, 1/11, 1/3)", "equivalent_wavevectors": 6, "frequency_cm-1": 20, "speed_km_per_s": 2.9, "lifetime_ps": 35, "percent_of_heat": 2.0}, {"branch": 3, "at": "q = (0, 0, 1/3)", "equivalent_wavevectors": 2, "frequency_cm-1": 18, "speed_km_per_s": 2.8, "lifetime_ps": 70, "percent_of_heat": 1.6}, {"branch": 1, "at": "q = (1/11, 0, 0)", "equivalent_wavevectors": 6, "frequency_cm-1": 10, "speed_km_per_s": 1.8, "lifetime_ps": 46, "percent_of_heat": 1.1}], "heat_capacity_weighted_anharmonic_linewidth_percent_of_frequency": 2.7, "that_linewidth_without_four_phonon_scattering_percent": 1.7, "cubic_forces_at_classical_thermal_displacements_percent_of_harmonic": 26, "four_phonon_percent_of_heat_carrying_phonons_scattering": 7, "tunnelling_percent_of_conductivity": 7}, "ground_state": {"method": "r²SCAN+rVV10", "program": "dft", "energy_above_hull_meV_per_atom": 67, "magnetic_order": "ferromagnetic", "kind_of_order_is_decided_in_this_method": false}, "notes_on_the_results": {"notes": ["In r²SCAN+rVV10 the crystal has no gap, or one of under 0.1 eV. Heat that electrons carry, which is most of a good metal's, is left out, and so is their scattering of phonons. In our test, InAs, InSb and black phosphorus, whose calculated gaps are under 0.1 eV, came within 13% of their measured conductivities. Cu, TiC and θ-TaN came within 15% of the lattice's part in published calculations that have that scattering, but W was 4 times as high. Al was about 2 to 3.5 times as high as published even without it. TiN, HfN, TaC and NbC, which were checked for their high values, were 4 to 9 times as high as published lattice parts.", "The conductivity would be 8% higher without four-phonon scattering, and 4% lower in the relaxation-time approximation.", "Our own correction for the longest sound waves, which phono3py's mesh samples poorly, gives 8% of the conductivity.", "The grains' walls are taken to scatter every phonon. The conductivity in grains includes 0.22 W/(m K) of tunnelling, which was calculated again with the walls' scattering added to the modes' widths. The values by axis within one grain include tunnelling.", "Tunnelling isn't calculated again for the mean values without four-phonon scattering and with one isotope of each element, but is held at 0.22 W/(m K).", "By the fitted force constants, the lowest optical mode at Γ is 104 cm⁻¹, with 56% of its kinetic energy on Se and 44% on V; and the lowest mode of the waves that double the cell, at q = (0, 0, 3/2), is 29 cm⁻¹, moving the atoms mostly perpendicular to c, with 79% of its kinetic energy on Se and 18% on V. Under 40 cm⁻¹ the fit can be off by tens of cm⁻¹, and can hide a weak instability. A mode can be low because its atoms are heavy, so these shares needn't show which atom is held most loosely.", "A separate calculation of its harmonic spectrum, by frozen waves, found no imaginary mode at its own wavevectors.", "The remaining notes are on the crystal's structure and ground state.", "The magnetic order is undecided, since the lowest states are too close to rank with confidence."]}, "run_times": {"this_property": ["Drawing of randomly displaced supercells: 2 s on 4 vCPUs (AMD EPYC).", "r²SCAN+rVV10 single point, 146 runs (spin-polarised): from 22 s (30 atoms, 36 k-points) to 4.1 min (50 atoms, 32 k-points) on 16 vCPUs, summing to 3.6 h.", "phono3py and FourPhonon, phonon Boltzmann transport with three-phonon scattering and randomly sampled four-phonon processes, after a fit of force constants to given forces (10 atoms, 1,089 three-phonon q-points): 3.5 min on 16 vCPUs (Intel Xeon).", "Together these used 58 vCPU-hours."]}}